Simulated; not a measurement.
{"formula": "Be(OH)2", "space_group": "P2_12_12_1", "property": "Seebeck coefficient against doping and temperature", "of": {"carriers": "holes"}, "method": {"name": "Boltzmann equation at a constant relaxation time, on r²SCAN's bands with spin–orbit coupling", "program": "The DFT code and BoltzTraP2 26.3.1", "known_error": "In our only tests with gaps over 1 eV in r²SCAN, on three oxides and TiCoSb, whose gaps reach 2.2 eV, it fell short of all 14 measured coefficients, typically by a third."}, "notes": ["BoltzTraP2 interpolated the bands from 122 k-points that symmetry leaves distinct, and misses further points near the edges by about 1 meV.", "Each mass is that of one parabolic band with as many holes and the same conductivity or Seebeck coefficient.", "The values without an axis are for grains of all orientations side by side.", "While one sign of carrier conducts, the coefficient depends on how the relaxation time changes with energy, and not on its length. The second set of values has scattering in proportion to the density of states, which in doped crystals missed measurements by more, nearly always falling short, and sometimes had the wrong sign.", "Doping only moves the Fermi level in the static crystal's bands, which is crude at 10²¹ per cm³. Phonon drag and polarons are left out, and whether the crystal can be so doped or so heated isn't calculated.", "The remaining notes are on the crystal's structure and ground state.", "The gap in r²SCAN is typically 20 to 30% too narrow, by our tests."], "caution": "Some of these results are doubtful; see the notes after them.", "values": {"net_doping_per_cm3": [1e+18, 1e+19, 1e+20, 1e+21], "seebeck_coefficient_microvolt_per_K": {"300 K": [688, 491, 305, 164], "600 K": [848, 650, 453, 266], "900 K": [906, 708, 510, 314]}, "seebeck_coefficient_with_scattering_by_density_of_states_microvolt_per_K": {"300 K": [547, 350, 163, 32], "600 K": [710, 512, 316, 138], "900 K": [802, 604, 406, 218]}, "seebeck_coefficient_by_axis_microvolt_per_K": {"a": {"300 K": [716, 519, 332, 189], "600 K": [883, 685, 488, 298], "900 K": [930, 732, 533, 337]}, "b": {"300 K": [717, 520, 332, 181], "600 K": [866, 668, 470, 280], "900 K": [919, 720, 522, 326]}, "c": {"300 K": [657, 460, 274, 133], "600 K": [796, 598, 401, 213], "900 K": [854, 655, 457, 262]}}, "conductivity_over_relaxation_time_1e18_per_ohm_m_s": {"300 K": [0.0074, 0.073, 0.69, 5.3], "600 K": [0.0039, 0.039, 0.38, 3.6], "900 K": [0.0029, 0.029, 0.29, 2.8]}, "conductivity_over_relaxation_time_by_axis_1e18_per_ohm_m_s": {"a": {"300 K": [0.0061, 0.061, 0.59, 4.9], "600 K": [0.0042, 0.042, 0.42, 4.0], "900 K": [0.0036, 0.036, 0.36, 3.6]}, "b": {"300 K": [0.0054, 0.053, 0.52, 4.4], "600 K": [0.0034, 0.034, 0.34, 3.2], "900 K": [0.0027, 0.027, 0.27, 2.7]}, "c": {"300 K": [0.011, 0.11, 0.97, 6.4], "600 K": [0.004, 0.04, 0.39, 3.4], "900 K": [0.0023, 0.023, 0.23, 2.1]}}, "fermi_level_below_the_valence_band_top_eV": {"300 K": [-0.13, -0.07, -0.01, 0.06], "600 K": [-0.36, -0.25, -0.13, 0.0], "900 K": [-0.62, -0.44, -0.26, -0.08]}, "conductivity_mass_in_electron_masses": {"300 K": [3.8, 3.8, 4.1, 5.4], "600 K": [7.2, 7.3, 7.3, 7.9], "900 K": [9.7, 9.7, 9.8, 10]}, "seebeck_mass_in_electron_masses": {"300 K": [4.5, 4.6, 4.9, 7.0], "600 K": [7.8, 7.8, 7.9, 8.3], "900 K": [8.1, 8.1, 8.1, 8.2]}, "highest_power_factor_over_relaxation_time_1e10_W_per_m_K2_s": {"300 K": 14, "600 K": 25, "900 K": 28}, "doping_at_that_power_factor_per_cm3": {"300 K": 1e+21, "600 K": 1e+21, "900 K": 1e+21}, "seebeck_coefficient_at_that_power_factor_microvolt_per_K": {"300 K": 164, "600 K": 266, "900 K": 314}, "gap_of_these_bands_eV": 6.21}, "structure": {"cell": {"a": 4.506, "b": 4.632, "c": 6.964}, "sites": [["Be", "4a", 0.0373, 0.1992, 0.1265], ["O", "4a", 0.1573, 0.9059, 0.2274], ["O", "4a", 0.1811, 0.6099, 0.5513], ["H", "4a", 0.1443, 0.0781, 0.7822], ["H", "4a", 0.2277, 0.4067, 0.5701]], "relaxed_in": "r²SCAN", "starting_structure": "a measured one from the Crystallography Open Database"}, "ground_state": {"method": "r²SCAN", "program": "dft", "energy_above_hull_meV_per_atom": 0, "magnetic_order": "none"}, "notes_on_the_results": {"notes": ["The bands have a gap of 6.21 eV, against a gap of 6.21 eV without spin–orbit coupling.", "Within 0.3 eV of their top, the valence bands have maxima at Γ (one valley), at Γ (one valley, 0.06 eV lower), at a point near k = (0.18, 0.21, 0.5) (4 valleys, in one spin–orbit branch, 0.14 eV lower), at a point near k = (0.18, 0, 0) (2 valleys, in one spin–orbit branch, 0.15 eV lower) and further off at other points. Here k is in the reciprocal axes of the conventional cell. Valleys with a barrier of under 15 meV between them count as one. Where the coupling parts the spins, a valley that is named for a point may lie beside it.", "The highest power factor is sought among the dopings of 10¹⁷ to 10²¹ per cm³ that give the coefficient the carriers' own sign, and leave the Fermi level within 0.5 eV of the gap. At 300, 600 and 900 K it is still rising at one of those limits."]}, "run_times": {"this_property": ["r²SCAN+SOC single point with band energies, 3 runs (20 atoms, 72 k-points): from 9 s (bands at 27 k-points) to 16 s (bands at 59 k-points) on 16 vCPUs (AMD EPYC), summing to 38 s.", "BoltzTraP2, band interpolation and Boltzmann transport (20 atoms, 18 bands, 122 irreducible k-points): 8 s on 4 vCPUs (AMD EPYC).", "BoltzTraP2, band interpolation and search for valleys (20 atoms, 18 bands, 122 irreducible k-points): 4 s on 4 vCPUs (AMD EPYC).", "Together these used 11 vCPU-minutes."]}}